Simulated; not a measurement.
{"formula": "Na2SrGeS4", "space_group": "R3c", "property": "the gap and the moments in a hybrid functional", "method": {"name": "a hybrid functional, starting from the crystal as relaxed in r²SCAN", "program": "dft", "settings": {"hybrid": "B3LYP"}, "run_in": "B3LYP", "as_run": ["The DFT code calculated the crystal as relaxed in r²SCAN, with no atom moved, in B3LYP, which has 20% exact exchange at every range, with parameters fitted to molecules."], "in_general": "Bands and any moments are made self-consistent in the hybrid from the ground state's magnetic order, with atoms held and without spin–orbit coupling. The less a crystal screens, the more exact exchange it needs. In our tests against 125 nonmagnetic solids' measured gaps, HSE06 was mostly nearer where PBE0 gave under 5 eV, which averaged 0.5 too wide. PBE0 was nearer above. Beyond 6.5 eV both fell short. The DFT code gives the levels and the moments, and our own scripts find the band edges among them."}, "notes": ["The DFT code calculated the crystal as relaxed in r²SCAN, with no atom moved, in B3LYP, which has 20% exact exchange at every range, with parameters fitted to molecules."], "structure": {"cell": {"a": 23.673, "c": 6.948}, "sites": [["Na", "18b", 0.0064, 0.4648, 0], ["Na", "18b", 0.0673, 0.358, 0.8134], ["Sr", "18b", 0.145, 0.0103, 0.2739], ["Ge", "18b", -0.0003, 0.191, 0.7778], ["S", "18b", 0.002, 0.2532, 0.5322], ["S", "18b", 0.0082, 0.1064, 0.6821], ["S", "18b", 0.0741, 0.2534, 0.9915], ["S", "18b", 0.1852, 0.4258, 0.6112]], "relaxed_in": "r²SCAN", "starting_structure": "a measured one from the Crystallography Open Database"}, "values": {"band_gap_by_B3LYP_in_eV": 4.12}, "notes_on_the_results": {"notes": ["Band gap (B3LYP): 4.12 eV, direct, at Γ. r²SCAN's own gap is 3.18 eV, and direct."]}, "run_times": {"this_calculation": ["B3LYP single point with band energies (48 atoms, 5 k-points, bands at 5 k-points): 84 s on 32 vCPUs (AMD EPYC)."]}}